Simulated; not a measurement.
{"formula": "Cu3Fe(PO4)4", "space_group": "Pm", "property": "orbital make-up of the electronic states", "method": {"name": "r²SCAN+U (U = 3 eV on Cu and 2.5 eV on Fe), with Löwdin's projections of the states", "program": "our DFT code", "known_error": "In our tests on eleven compounds of Cr to Ni, VASP's U, which acts on other orbitals than our DFT code's, gave the d states 1 to 9 points more of the valence edge, in one made the lowest empty state another band's, and moved the d states' centre up by up to 0.4 eV and the anion's p down by up to 0.6 in the five where those were compared, while another choice of orbitals often changes a share by 10 to 60% of itself."}, "notes": ["Our DFT code projects the states on free atoms' orbitals, made orthogonal by Löwdin's method, and our own script averages over energy, so counts and shares are approximate.", "A shell's centre is the mean energy of the middle 80% of its filled states, over all its element's atoms, and its marks are the means around their 10% and 90% points. Its count includes its share of the bonds, so a formally empty shell has one too.", "What a shell has below the lowest energy that is counted, as in the 2s bands of N, O and F, is left out, so its count can be short.", "Energies are from the Fermi level, and states are counted down to −12 eV. A shell may have gaps between its marks, so its centre is a mean and needn't be a level. Weight in a distant band can pull a mark far out, and the centre too.", "The U lowers the filled states of the shell that it acts on and raises the empty ones, so these figures depend on its size.", "Densities of states are of both spins, and are converged to about 5%, except beside narrow peaks and in dips. Those at the Fermi level are averaged over about 0.1 eV, so beside a steep edge they take in its tail.", "The rest of the states lies in shells that aren't named, such as most elements' outer s, or in no orbital, as between the atoms. Most metals' empty p shells aren't projected on, so their neighbours' counts and shares take in part of that weight.", "The remaining notes are on the crystal's structure and ground state.", "r²SCAN+U can choose the wrong magnetic order, or give one to a crystal that really has none."], "caution": "The crystal's structure or ground state is in some doubt; see the notes after the results.", "values": {"filled_shells": {"Cu 3d": {"electrons_per_atom": 9.1, "centre_eV": -3.85, "lower_mark_eV": -6.2, "upper_mark_eV": -1.8}, "Fe 3d": {"electrons_per_atom": 5.6, "centre_eV": -5.97, "lower_mark_eV": -7.7, "upper_mark_eV": -2.1}, "P 3p": {"electrons_per_atom": 1.0, "centre_eV": -5.23, "lower_mark_eV": -6.9, "upper_mark_eV": -2.5}, "O 2p": {"electrons_per_atom": 5.0, "centre_eV": -3.15, "lower_mark_eV": -7.0, "upper_mark_eV": -0.7}}, "states_at_the_fermi_level_per_eV_per_atom": 0.15, "mean_states_per_eV_per_atom_in_ranges_from_the_fermi_level": {"−1.5 to 0 eV": 0.69, "−0.3 to 0 eV": 0.35, "0 to 0.3 eV": 0.065, "0 to 1.5 eV": 0.16}, "shares_at_the_fermi_level_percent": {"O 2p": 86, "Cu 3d": 10, "Fe 3d": 2, "the rest": 2}, "states_at_the_fermi_level_per_eV_per_atom_of_its_element": {"Cu 3d": 0.11, "Fe 3d": 0.063, "P 3p": 0.003, "O 2p": 0.19}}, "structure": {"cell": {"a": 5.05, "b": 5.94, "c": 9.917, "beta": 92.65}, "sites": [["Cu", "1a", 0, 0, 0], ["Cu", "1a", 0.2377, 0, 0.4976], ["Cu", "1b", 0.5039, 0.5, 0.8794], ["Fe", "1b", 0.8413, 0.5, 0.4015], ["P", "1a", 0.4245, 0, 0.8035], ["P", "1a", 0.8046, 0, 0.2933], ["P", "1b", 0.3237, 0.5, 0.5818], ["P", "1b", 0.9529, 0.5, 0.0802], ["O", "1a", 0.1078, 0, 0.3235], ["O", "1a", 0.1276, 0, 0.8286], ["O", "1a", 0.4546, 0, 0.6501], ["O", "1a", 0.7715, 0, 0.1378], ["O", "1b", 0.012, 0.5, 0.2318], ["O", "1b", 0.2718, 0.5, 0.7326], ["O", "1b", 0.6147, 0.5, 0.5578], ["O", "1b", 0.6507, 0.5, 0.0528], ["O", "2c", 0.0897, 0.3, 0.0126], ["O", "2c", 0.1576, 0.3082, 0.509], ["O", "2c", 0.5787, 0.1984, 0.8692], ["O", "2c", 0.6746, 0.2087, 0.3529]], "relaxed_in": "r²SCAN+U (U = 3 eV on Cu and 2.5 eV on Fe)", "starting_structure": "a calculated one from the Materials Project"}, "ground_state": {"method": "r²SCAN+U", "program": "our DFT code", "energy_above_hull_meV_per_atom": 130, "magnetic_order": "ferromagnetic", "kind_of_order_is_decided_in_this_method": false}, "notes_on_the_results": {"notes": ["Within 1.5 eV of the Fermi level the density of states, per eV and atom and averaged over about 0.1 eV, is highest (1.01) at −1.45 eV. Within 1.5 eV of the Fermi level it is lowest (0.035) at +0.25 eV.", "The remaining notes are on the crystal's structure and ground state.", "The magnetic order is undecided, since the lowest states are too close to rank with confidence.", "The electrons with a U may settle in several states, and this is the lowest that a search found in this cell.", "The crystal comes out as a metal with its U, which suits insulators: a U favours moments, and an order of charges or orbitals that would open a gap can be missed."]}, "run_times": {"this_property": ["Our DFT code, r²SCAN+U single point with density of states (24 atoms, 168 k-points, 1,001-point k-mesh for the density of states, spin-polarised): 6.2 min on 16 vCPUs (AMD EPYC)."]}}